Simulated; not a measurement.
{"formula": "TlHgIrCl6", "space_group": "P312", "property": "electric field gradients and quadrupole couplings", "method": {"name": "r²SCAN+rVV10", "program": "dft", "known_error": "These runs use's own PAW data, which differ from the ground state's."}, "notes": ["The gradients are for atoms at rest. Vzz is the tensor's principal value of largest size. A coupling is the size of eQVzz/h, for the isotope's tabulated quadrupole moment Q (Stone, IAEA, INDC(NDS)-0833, 2021).", "Spin–orbit coupling is left out, which can move the gradients at and beside Tl, Hg and Ir. In our tests it moved some heavy elements' by next to nothing, and Bi's in Bi₂Se₃ by over half.", "We haven't compared a gradient at Tl and Hg with measurement, so the known error doesn't cover it.", "The remaining notes are on the crystal's structure and ground state.", "In our tests on compounds of Rh, Ir, Pd, Pt or Au with oxygen or a halogen, the gap in r²SCAN+rVV10 was typically 30 to 50% narrower than HSE06's, which may itself be too wide.", "With spin–orbit coupling a gap in r²SCAN+rVV10 is usually too narrow, so it needn't be nearer the real one than the gap without."], "caution": "Some of these results are doubtful; see the notes after them.", "structure": {"cell": {"a": 6.632, "c": 6.64}, "sites": [["Tl", "1a", 0, 0, 0], ["Hg", "1d", "1/3", "2/3", 0.5], ["Ir", "1f", "2/3", "1/3", 0.5], ["Cl", "6l", 0.3846, 0.0401, 0.7046]], "relaxed_in": "r²SCAN+rVV10", "starting_structure": "a calculated one from the Alexandria database"}, "values": {"sites": {"Tl": {"Vzz_1e21_V_per_m2": -5.72, "asymmetry": 0.0}, "Hg": {"Vzz_1e21_V_per_m2": 9.58, "asymmetry": 0.0, "Vzz_axis": "along c", "isotope": "201Hg", "quadrupole_coupling_size_MHz": 89.7, "highest_NQR_line_MHz": 44.8}, "Ir": {"Vzz_1e21_V_per_m2": -0.27, "asymmetry": 0.0, "isotope": "191Ir", "quadrupole_coupling_size_MHz": 5.37, "highest_NQR_line_MHz": 2.69}, "Cl": {"Vzz_1e21_V_per_m2": 17.1, "asymmetry": 0.9, "isotope": "35Cl", "quadrupole_coupling_size_MHz": 33.8, "highest_NQR_line_MHz": 19.0}}}, "ground_state": {"method": "r²SCAN+rVV10", "program": "dft", "energy_above_hull_meV_per_atom": 34, "magnetic_order": "none"}, "notes_on_the_results": {"notes": ["The gradient at Ir is less sure than the known error says.", "Where the asymmetry is near 1, Vzz's sign and axis say little."]}, "run_times": {"this_property": ["r²SCAN+rVV10 single point with electric field gradients (9 atoms, 192 k-points): 29 s on 4 vCPUs (Intel Xeon)."]}}